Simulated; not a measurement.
{"formula": "Ca2CuZn2P3", "space_group": "P6_3/mmc", "property": "phonon spectrum", "method": {"name": "harmonic phonons by finite displacements in r²SCAN", "program": "The DFT code for the forces and phonopy 4.13 for the interpolation, with our own scripts for the force constants and sums", "known_error": "In our tests of r²SCAN on insulators without moments, the highest optical frequency at Γ, without any longitudinal shift, was typically 1.3% from the measured one (91 crystals) and the entropy at 298 K 1.2% (62), with nine in ten within about 6 and 4%, but one soft polar mode was 30% too low."}, "notes": ["The force constants are from frozen waves at 8 distinct wavevectors, on a superlattice that is at least 13 Å across.", "The LO–TO splitting is from Born charges and ε∞ found by perturbation theory with r²SCAN.", "The optical frequencies at Γ are without the shift of the longitudinal modes.", "The sums over the modes are given whether or not the crystal survives to each temperature, and leave out anharmonicity and thermal expansion.", "An instability between the calculated wavevectors could be missed, as could a weak one to a uniform strain.", "The Debye temperature is that of a Debye spectrum with the same mean frequency, and can lie far from the usual one, which rests on the sound waves.", "The dispersion's lines are in the reciprocal axes of the conventional cell, and run from Γ up to the wave that doubles the primitive cell. A point with * is interpolated, which is least sure for the lowest branches, and can make a real mode imaginary. At ζ = 0 the longitudinal modes have their shift for that direction."], "caution": "The crystal's structure or ground state is in some doubt; see the notes after the results.", "values": {"has_imaginary_modes": false, "highest_frequency_cm-1": 351, "optical_frequencies_at_gamma_cm-1": [44, 44, 50, 50, 76, 77, 77, 83, 87, 87, 96, 96, 112, 134, 134, 157, 157, 158, 158, 170, 170, 171, 171, 172, 183, 215, 225, 241, 266, 272, 272, 272, 272, 272, 283, 283, 283, 283, 301, 301, 301, 301, 309, 322, 323], "highest_longitudinal_frequency_at_gamma_cm-1": 336, "frequencies_at_zone_boundary_cm-1": {"A": [24, 24, 24, 24, 42, 42, 66, 66, 66, 66, 92, 92, 92, 92, 104, 104, 134, 134, 157, 157, 157, 157, 170, 170, 170, 170, 177, 177, 233, 233, 269, 269, 272, 272, 272, 272, 283, 283, 283, 283, 301, 301, 301, 301, 310, 310, 322, 322], "M": [87, 87, 91, 95, 110, 114, 115, 115, 119, 120, 120, 120, 136, 138, 142, 143, 160, 161, 162, 162, 164, 167, 168, 174, 185, 186, 186, 188, 211, 213, 226, 231, 250, 251, 269, 270, 285, 285, 297, 297, 322, 322, 323, 323, 330, 330, 342, 342], "L": [87, 87, 93, 93, 113, 113, 115, 115, 120, 120, 120, 120, 137, 137, 142, 142, 160, 160, 162, 162, 165, 165, 172, 172, 186, 186, 187, 187, 212, 212, 229, 229, 250, 250, 269, 269, 285, 285, 297, 297, 322, 322, 323, 323, 330, 330, 342, 342]}, "dispersion_cm-1": {"(ζ, 0, 0)": {"ζ = 0": [0, 0, 0, 44, 44, 50, 50, 76, 77, 77, 83, 87, 87, 96, 96, 112, 134, 134, 157, 157, 158, 158, 170, 171, 171, 172, 176, 183, 215, 225, 241, 266, 272, 272, 272, 272, 283, 283, 283, 283, 293, 301, 301, 301, 309, 322, 323, 336], "ζ = 1/4*": [74, 76, 77, 82, 83, 92, 94, 106, 107, 112, 114, 118, 124, 127, 128, 129, 139, 145, 159, 159, 167, 167, 171, 178, 179, 184, 188, 191, 206, 209, 212, 218, 236, 241, 284, 284, 286, 289, 295, 295, 316, 316, 316, 318, 320, 326, 333, 338], "ζ = 1/2": [87, 87, 91, 95, 110, 114, 115, 115, 119, 120, 120, 120, 136, 138, 142, 143, 160, 161, 162, 162, 164, 167, 168, 174, 185, 186, 186, 188, 211, 213, 226, 231, 250, 251, 269, 270, 285, 285, 297, 297, 322, 322, 323, 323, 330, 330, 342, 342]}, "(ζ, ζ, 0)": {"ζ = 0": [0, 0, 0, 44, 44, 50, 50, 76, 77, 77, 83, 87, 87, 96, 96, 112, 134, 134, 157, 157, 158, 158, 170, 171, 171, 172, 176, 183, 215, 225, 241, 266, 272, 272, 272, 272, 283, 283, 283, 283, 293, 301, 301, 301, 309, 322, 323, 336], "ζ = 1/3": [104, 104, 108, 108, 110, 110, 113, 113, 137, 137, 140, 140, 143, 143, 143, 143, 156, 156, 165, 165, 174, 174, 175, 176, 181, 181, 198, 198, 202, 202, 206, 206, 253, 253, 256, 256, 309, 309, 309, 309, 319, 319, 319, 319, 334, 334, 351, 351], "ζ = 1/2": [87, 87, 91, 95, 110, 114, 115, 115, 119, 120, 120, 120, 136, 138, 142, 143, 160, 161, 162, 162, 164, 167, 168, 174, 185, 186, 186, 188, 211, 213, 226, 231, 250, 251, 269, 270, 285, 285, 297, 297, 322, 322, 323, 323, 330, 330, 342, 342]}, "(0, 0, ζ)": {"ζ = 0": [0, 0, 0, 44, 44, 50, 50, 76, 77, 77, 83, 87, 87, 96, 96, 113, 134, 134, 157, 157, 158, 158, 170, 170, 171, 171, 172, 184, 225, 241, 266, 271, 272, 272, 272, 272, 283, 283, 283, 283, 301, 301, 301, 301, 309, 311, 322, 323], "ζ = 1/4*": [12, 12, 21, 36, 36, 58, 58, 61, 73, 73, 89, 89, 94, 95, 95, 111, 134, 134, 157, 157, 157, 157, 170, 170, 171, 171, 174, 182, 228, 239, 267, 270, 272, 272, 272, 272, 283, 283, 283, 283, 301, 301, 301, 301, 309, 311, 322, 323], "ζ = 1/2": [24, 24, 24, 24, 42, 42, 66, 66, 66, 66, 92, 92, 92, 92, 104, 104, 134, 134, 157, 157, 157, 157, 170, 170, 170, 170, 177, 177, 233, 233, 269, 269, 272, 272, 272, 272, 283, 283, 283, 283, 301, 301, 301, 301, 310, 310, 322, 322]}}, "density_of_states": {"bin_width_cm-1": 20, "percent_of_modes": [0, 0, 1, 2, 8, 11, 12, 5, 13, 7, 7, 3, 3, 3, 8, 7, 9, 2]}, "mean_frequency_cm-1": 198, "mean_frequency_by_element_cm-1": {"Ca": 179, "Cu": 150, "Zn": 137, "P": 267}, "debye_temperature_of_the_mean_frequency_K": 379, "widest_gap_cm-1": 0, "zero_point_energy_meV_per_atom": 36.7, "vibrational_free_energy_meV_per_atom": {"50 K": 36, "100 K": 34, "200 K": 18, "298 K": -8, "600 K": -129, "1000 K": -349}, "vibrational_entropy_J_per_K_mol_atoms": {"50 K": 2.1, "100 K": 8.6, "200 K": 20.8, "298 K": 29.6, "600 K": 46.3, "1000 K": 58.8}, "isochoric_heat_capacity_J_per_K_mol_atoms": {"50 K": 5.4, "100 K": 13.8, "200 K": 20.8, "298 K": 22.9, "600 K": 24.4, "1000 K": 24.7}, "isochoric_specific_heat_at_298_K_J_per_g_K": 0.499, "mean_on_site_force_constant_N_per_m": {"Ca": 80, "Cu": 98, "Zn": 86, "P": 140}, "rms_displacement_along_one_axis_at_298_K_Å": {"Ca": 0.089, "Cu": 0.088, "Zn": 0.095, "P": 0.08}, "rms_displacement_along_one_axis_at_0_K_Å": {"Ca": 0.051, "Cu": 0.045, "Zn": 0.047, "P": 0.049}, "rms_displacement_by_axis_at_298_K_Å": {"Ca": {"c": 0.089, "perpendicular to c": 0.088}, "Cu": {"c": 0.101, "perpendicular to c": 0.081}, "Zn": {"c": 0.102, "perpendicular to c": 0.092}, "P": {"c": 0.089, "perpendicular to c": 0.075}}}, "structure": {"cell": {"a": 4.015, "c": 21.465}, "sites": [["Ca", "4e", 0, 0, 0.1586], ["Cu", "2c", "1/3", "2/3", 0.25], ["Zn", "4f", "1/3", "2/3", 0.5424], ["P", "2d", "1/3", "2/3", 0.75], ["P", "4f", "1/3", "2/3", 0.0749]], "relaxed_in": "r²SCAN", "starting_structure": "a measured one from the Crystallography Open Database"}, "ground_state": {"method": "r²SCAN", "program": "dft", "energy_above_hull_meV_per_atom": 0, "magnetic_order": "none"}, "notes_on_the_results": {"notes": ["The zone's boundary is listed only where a wave doubles the cell. The softest mode there has 35% of its kinetic energy on Zn, 25% on P, 22% on Ca and 18% on Cu, and moves the atoms mostly perpendicular to c.", "The spectrum has no gap wider than 6 cm⁻¹.", "The remaining notes are on the crystal's structure and ground state.", "In r²SCAN, a gap as narrow as this crystal's is often half the real one, or less."]}, "run_times": {"this_property": ["r²SCAN single point (16 atoms, 216 k-points): 22 s on 4 vCPUs (AMD EPYC).", "r²SCAN single point, 52 runs: from 25 s (16 atoms, 216 k-points) to 4.2 min (96 atoms, 36 k-points) on 16 vCPUs, summing to 88 min.", "r²SCAN DFPT permittivity and Born charges with their ground state (16 atoms, 162 k-points, further k-points of its own for the field's response): 88 s on 16 vCPUs (AMD EPYC).", "phonopy, phonon spectrum and thermal properties from given force constants (16 atoms): 3 s on 4 vCPUs (AMD EPYC).", "phonopy, phonon density of states from given force constants (16 atoms): 2 s on 4 vCPUs (AMD EPYC).", "phonopy, phonon dispersion from given force constants (16 atoms): 1 s on 4 vCPUs (AMD EPYC).", "Together these used 24 vCPU-hours."]}}